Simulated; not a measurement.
{"formula": "WMnRuAl", "space_group": "F-43m", "property": "magnetic ground state among collinear orders", "method": {"name": "r²SCAN", "program": "dft", "known_error": "On metals of V to Ni other than oxides and halides in our tests, it told rightly whether a magnet has a net moment or is an antiferromagnet in 82 of 96, made strong magnets' net moments 14% too large on average, and gave moments to 13 of 22 that have no magnetic order. Its competing phases and elements may have used any of our builds. Put on one zero, their energies agreed within 0.13 meV per atom in nine of ten, but about one magnetic run in fifty ended in another state."}, "notes": ["The values leave out spin–orbit coupling."], "structure": {"cell": {"a": 5.978}, "sites": [["W", "4a", 0, 0, 0], ["Mn", "4c", 0.25, 0.25, 0.25], ["Ru", "4d", 0.75, 0.75, 0.75], ["Al", "4b", 0.5, 0.5, 0.5]], "relaxed_in": "r²SCAN", "starting_structure": "a calculated one from the Open Quantum Materials Database"}, "values": {"magnetic_order": "none", "kind_of_order_is_decided_in_this_method": true, "net_moment_μB_per_formula_unit": 0.0}, "ground_state": {"method": "r²SCAN", "program": "dft", "energy_above_hull_meV_per_atom": 134}, "notes_on_the_results": {"notes": ["No lower state came from starting with parallel or opposed spins."]}}